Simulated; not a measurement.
{"formula": "Co2Sn3Te3", "space_group": "R-3", "property": "surface energy and band edges", "of": {"face": "(1 0 -1 1)", "terminations": ["Sn2Te2, with SnTe2 at 1.46 Å beneath it as cut", "SnTe2, with Sn at 0.18 Å beneath it as cut"]}, "method": {"name": "r²SCAN on a slab", "program": "dft"}, "notes": ["The slab's two sides differ, so its energy and stress are their means, and any pair of numbers is in the order of the terminations.", "The slab is bare and stoichiometric. A learned potential (PET-OMat) chose its cut.", "The values leave out spin–orbit coupling."], "caution": "Some of these results are doubtful; see the notes after them.", "structure": {"cell": {"a": 12.929, "c": 15.806}, "sites": [["Co", "6c", 0, 0, 0.2478], ["Co", "18f", 0.0007, 0.4986, 0.7538], ["Sn", "18f", 0.0047, 0.1635, 0.661], ["Sn", "18f", 0.0508, 0.2687, 0.9483], ["Te", "18f", 0.0115, 0.8376, 0.8341], ["Te", "18f", 0.0558, 0.4505, 0.1049]], "relaxed_in": "r²SCAN", "starting_structure": "a calculated one from the Materials Project", "slab": {"atoms": 96, "thickness_A": 27.4, "surface_cell": {"a": 9.14, "b": 9.14, "gamma": 90.1}}}, "values": {"mean_surface_energy_J_per_m2": null, "ionisation_energy_eV": null, "electron_affinity_eV": null}, "ground_state": {"method": "r²SCAN", "program": "dft", "energy_above_hull_meV_per_atom": 0, "magnetic_order": "none"}, "notes_on_the_results": {"notes": ["As cut, the slab has an electric field inside, from a polar cut or from charge that passes between its sides, and it wasn't relaxed. Another termination of this face needn't have one. Such a field tilts a slab's levels, and makes its energy depend on its thickness. So its figures are unreliable, and none is given as a value.", "The cut breaks 4.8 Sn–Te (2.93 to 3.11 Å), 2.4 Co–Sn (2.52 to 2.53 Å) and 2.4 Co–Te (2.54 to 2.55 Å) bonds per nm², besides 2.4 Sn–Te (3.37 to 3.39 Å) contacts, for the two new faces together.", "The remaining notes are on the crystal's structure and ground state.", "Without spin–orbit coupling, a narrow gap in r²SCAN of a compound of Sb, Te, Hg or Tl can be too wide as well as too narrow."], "on_the_method": {"known_error": "None applies, since it gives no value."}}, "run_times": {"this_property": ["The learned potential PET-OMat, first guess at the structure, which DFT may not use (32 atoms): 12 s on 4 vCPUs (AMD EPYC).", "The learned potential PET-OMat, screening and relaxations of candidate slabs, 3 runs (at most 128 atoms): from 2.4 min (1 face) to 9.0 min (15 faces) on 16 vCPUs, summing to 14 min.", "r²SCAN single point, 32 runs: from 17 s (32 atoms, 4×4×4 k-mesh) to 20 min (192 atoms, 6 k-points, cell with vacuum) on 16 vCPUs, summing to 2.5 h.", "r²SCAN single point, 2 runs (192 atoms, 15 k-points, cell with vacuum): 19 to 20 min each on 32 vCPUs (Intel Xeon).", "r²SCAN relaxation in a fixed cell, 14 runs (cell with vacuum): from 94 s (64 atoms, 9 k-points, 6 steps) to 11 min (96 atoms, 12 k-points, 8 steps) on 16 vCPUs, summing to 63 min.", "r²SCAN relaxation in a fixed cell (192 atoms, 6 k-points, cell with vacuum, 5 steps): 7.8 min on 32 vCPUs (AMD EPYC).", "r²SCAN single point with band energies, 4 runs: from 11 s (32 atoms, 3×3×3 k-mesh, bands at 1 k-point) to 12 min (96 atoms, 30 k-points, bands at 14 k-points, cell with vacuum) on 16 vCPUs (AMD EPYC), summing to 19 min.", "r²SCAN single point with band energies (192 atoms, 15 k-points, bands at 10 k-points, cell with vacuum): 22 min on 32 vCPUs (Intel Xeon).", "HSE06 single point with band energies (32 atoms, 2×2×2 k-mesh, bands at 5 k-points): 42 s on 32 vCPUs (AMD EPYC).", "HSE06 single point (32 atoms, 2×2×2 k-mesh): 5.3 min on 16 vCPUs (Intel Xeon).", "HSE06 single point, 4 runs (64 atoms, cell with vacuum): from 13 min to 17 min (both of those: 6 k-points) on 16 vCPUs, summing to 60 min.", "Together these used 120 vCPU-hours.", "These runs were for 7 cuts of its faces together."]}}